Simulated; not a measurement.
{"formula": "La2Sc2Ge2O", "space_group": "I4/mmm", "property": "plasma frequency and Fermi velocity", "method": {"name": "r²SCAN", "program": "The DFT code and BoltzTraP2 26.3.1", "known_error": "In our tests on 28 metals, its plasma frequencies missed the measured ones by 13% in the median and were mostly too high, most of all in the magnets Fe and FeSn, at 1.7 and 2.6 times the measured."}, "notes": ["BoltzTraP2 interpolated the bands from 840 irreducible k-points. The sums over the Fermi surface are at 300 K, without spin–orbit coupling. The plasma frequency is Drude's, unscreened. All electrons are taken to have one mean free path λ, which isn't calculated. Correlations that make electrons heavier are left out.", "These are the figures of the magnetic order that is given, and can change much with that order.", "The remaining notes are on the crystal's structure and ground state.", "r²SCAN can give a metal moments that are too large, or that the real one lacks, and can choose the wrong order."], "structure": {"cell": {"a": 4.327, "c": 16.38}, "sites": [["La", "4e", 0, 0, 0.174], ["Sc", "4c", 0, 0.5, 0], ["Ge", "4e", 0, 0, 0.3798], ["O", "2a", 0, 0, 0]], "relaxed_in": "r²SCAN", "starting_structure": "a calculated one from the Alexandria database"}, "values": {"plasma_frequency_eV": 2.11, "rms_fermi_velocity_1e5_m_per_s": 3.02, "resistivity_times_mean_free_path_1e-16_ohm_m2": 36.5, "lowest_plasma_frequency_eV": 1.55, "highest_plasma_frequency_eV": 2.33, "resistivity_times_mean_free_path_along_best_axis_1e-16_ohm_m2": 31.2, "resistivity_times_mean_free_path_along_worst_axis_1e-16_ohm_m2": 55.2, "spin_polarisation_of_current_percent": 39}, "ground_state": {"method": "r²SCAN", "program": "dft", "energy_above_hull_meV_per_atom": 0, "magnetic_order": "ferromagnetic"}, "notes_on_the_results": {"notes": ["The plasma frequency is 2.33 eV in the ab plane and 1.55 along c, with a root mean square of 2.11.", "The resistivity times λ is 31.2 × 10⁻¹⁶ Ω m² in the ab plane and 55.2 along c, with a harmonic mean of 36.5.", "The mean plasma frequency is 1.76 eV for the majority spin and 1.16 eV for the minority spin, which add in squares. In these sums the two spins have 0.30 and 0.11 states per eV and atom, with root-mean-square velocities of 2.94 and 3.23 × 10⁵ m/s. With one relaxation time, the current's spin polarisation is 39%, in favour of the majority spin."]}, "run_times": {"this_property": ["r²SCAN single point with band energies, 7 runs (7 atoms, 576 k-points, spin-polarised): from 12 s (bands at 60 k-points) to 53 s (bands at 840 k-points) on 16 vCPUs (AMD EPYC), summing to 3.3 min.", "BoltzTraP2, band interpolation and Boltzmann transport, 4 runs (7 atoms): from 4 s (8 bands, 60 irreducible k-points) to 9 s (10 bands, 840 irreducible k-points) on 4 vCPUs (AMD EPYC), summing to 22 s.", "Together these used 55 vCPU-minutes."]}}